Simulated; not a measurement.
{"formula": "C4H6NiS6", "space_group": "P2_1/c", "property": "band gap", "method": {"name": "HSE06, without phonons or spin–orbit coupling, but for the values that name the coupling", "program": "dft", "known_error": ""}, "notes": ["Coordinates of k are in the reciprocal axes of the conventional cell."], "structure": {"cell": {"a": 5.228, "b": 6.013, "c": 16.418, "beta": 108.28}, "sites": [["Ni", "2a", 0, 0, 0], ["C", "4e", 0.301, 0.207, 0.8792], ["C", "4e", 0.476, 0.1405, 0.3481], ["H", "4e", 0.3152, 0.6564, 0.1103], ["H", "4e", 0.4139, -0.0318, 0.3518], ["H", "4e", 0.4669, 0.1785, 0.2823], ["S", "4e", 0.0432, 0.1794, 0.117], ["S", "4e", 0.1632, 0.5087, 0.3162], ["S", "4e", 0.2533, 0.2472, 0.4741]], "relaxed_in": "r²SCAN+rVV10", "starting_structure": "a measured one from the Crystallography Open Database"}, "values": {"band_gap_eV": 1.95, "gap_type": "direct", "valence_top_at": "zone-boundary point k = (0.5, 0, 0)", "conduction_bottom_at": "zone-boundary point k = (0.5, 0, 0)", "least_direct_gap_eV": 1.95, "band_gap_with_spin_orbit_eV": 1.94}, "ground_state": {"method": "r²SCAN+rVV10", "program": "dft", "energy_above_hull_meV_per_atom": 114, "band_gap_eV": 0.86, "magnetic_order": "none"}, "notes_on_the_results": {"notes": ["The valence bands are as high at the zone-boundary point k = (0.5, 0, −0.5), to within 0.01 eV.", "The gap with spin–orbit coupling is HSE06's, less the 0.01 eV that the coupling takes from the gap in r²SCAN on this structure.", "The remaining notes are on the crystal's structure and ground state.", "Its volume ends 6% smaller than in the measured structure from which it began. The calculation leaves out thermal and zero-point expansion."]}, "run_times": {"this_property": ["HSE06 single point with band energies (34 atoms, 36 k-points, bands at 6 k-points): 49 s on 32 vCPUs (AMD EPYC).", "r²SCAN single point (34 atoms, 18 k-points): 12 s on 4 vCPUs (AMD EPYC).", "r²SCAN single point (34 atoms, 72 k-points): 13 s on 16 vCPUs (AMD EPYC).", "r²SCAN single point with band energies, 2 runs (34 atoms, 50 k-points): 9 s (bands at 11 k-points) and 16 s (bands at 88 k-points) on 16 vCPUs (AMD EPYC).", "r²SCAN+SOC single point with band energies (34 atoms, 32 k-points, with a search for the band edges over many further k-points): 19 s on 16 vCPUs (AMD EPYC).", "Together these used 42 vCPU-minutes.", "Of these, the runs added for a study of the band edges with spin–orbit coupling (methods run: r²SCAN, r²SCAN+SOC) used 16 vCPU-minutes.", "A calculation may also rest on runs that weren't added for it."]}}